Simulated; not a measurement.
{"formula": "PtAg5Zn6", "space_group": "Immm", "property": "optical response and colour of a metal", "method": {"name": "r²SCAN", "program": "dft", "known_error": "In our tests on 21 metals, its reflectance near 633 nm missed the measured one by 4 percentage points in the median, but by 19 to 28 in copper, TiN and AuAl₂, and in an earlier test by 38 in VN."}, "notes": ["The spectrum is that of independent particles, without local fields or spin–orbit coupling. The free electrons' damping isn't calculated, but taken as 0.1 eV. The transitions between bands are smeared by 0.1 eV, and their lifetimes, which would smooth peaks and dips, are left out.", "A reflectance is a flat surface's at normal incidence, and the colour is that of its mirror reflection in daylight. They and ε are means over polarisations. The film is free-standing and has that mean ε, and the sunlight is AM1.5G. The sphere is far smaller than the wavelength, and a value for a range is a mean over photon energy. The dip is the lowest clear local minimum from 390 to 750 nm, and its place is only rough.", "r²SCAN puts the filled d bands of Ag too high, so any transitions from them begin too low, in a true metal by some tenths of an eV.", "The lowest plasmon is taken as the first energy at which ε₁ rises through zero with an ε₂ under 2, or under 5 if that zero is sharp. The strongest peak of energy loss can lie far higher. Over 8 eV ε₁ often grazes zero, so the plasmon can be many eV wide, and another zero could have counted. Its energy hasn't been tested against measurement."], "values": {"unscreened_plasma_energy_of_free_electrons_eV": 7.6, "least_unscreened_plasma_energy_over_polarisations_eV": 6.95, "polarisation_of_plasmon_and_onset": "along a", "lowest_plasmon_eV": 11.13, "interband_onset_eV": null, "reflectance_percent": {"450 nm": 44, "550 nm": 81, "633 nm": 90, "650 nm": 91}, "permittivity_at_633_nm": {"ε1": -16, "ε2": 3.6}, "dip_in_reflectance": {"wavelength_nm": 470, "reflectance_percent": 43}, "interband_ε2": {"0.5 eV": 99, "0.75 eV": 47, "1 eV": 17, "1.25 eV": 8.1, "1.5 eV": 5.0, "2 eV": 2.7, "3 eV": 8.8, "5 eV": 3.9}, "plasmonic_quality_−ε1/ε2_at_633_nm": 4.4, "colour_CIELAB": {"L*": 91, "a*": 2, "b*": 30, "C*": 30}, "sunlight_absorbed_by_an_opaque_piece_percent": 18, "daylight_through_a_10_nm_film_percent": 56, "width_of_hyperbolic_range_eV": 0.0, "absorption_of_a_small_sphere_in_water_um2_per_um3": {"400 to 700 nm": 28, "700 to 1350 nm": 0.92}, "mean_interband_ε2_from_800_to_2500_nm": 29}, "structure": {"cell": {"a": 4.42, "b": 6.249, "c": 13.303}, "sites": [["Pt", "2a", 0, 0, 0], ["Ag", "2d", 0.5, 0, 0.5], ["Ag", "4i", 0, 0, 0.3355], ["Ag", "4j", 0.5, 0, 0.1785], ["Zn", "4h", 0, 0.2693, 0.5], ["Zn", "8l", 0, 0.2405, 0.1602]], "relaxed_in": "r²SCAN", "starting_structure": "a calculated one from the Alexandria database"}, "ground_state": {"method": "r²SCAN", "program": "dft", "energy_above_hull_meV_per_atom": 34, "magnetic_order": "none"}, "notes_on_the_results": {"notes": ["The free electrons' plasma energy is 7.60 eV (8.0 along a, 7.8 along b and 6.9 along c). The plasmon is given for light polarised along a, where the crystal conducts best. That polarisation's ε₁ first rises through zero at 7.63 eV, but with an ε₂ of 2.7 that is too damped to count as a plasmon. With such a loss a zero counts only if its width is under a fifth of its energy, and this one's width is 6.63 eV. The lowest zero that is sharp, or has little loss, is the plasmon at 11.13 eV.", "Up to 8 eV, the mean ε₂ of the transitions between bands has a local peak of 9.2 at 3.2 eV. For light polarised along a, the ε₂ of the transitions between bands is already over 1 at 0.3 eV, the lowest energy that is looked at, so no onset is given. A clear window, in which it stays under 1 just above the plasmon, is looked for only where the plasmon lies under 5 eV.", "At 633 nm, depending on the polarisation, it reflects 91% along a, 90% along b and 89% along c, a contrast of 2 points.", "Between 0.5 and 5 eV, a small sphere of it in water absorbs with its most prominent peak at 2.42 eV, where its cross-section for each volume is 63 μm² per μm³ and ε is −4.7 + 3.4i for the polarisation that absorbs most. By 5 eV that cross-section has risen further, to 119. The sphere's plasmon needs ε₁ near −3.5 and a small ε₂.", "From 7.46 eV to 7.62 eV, ε₁ is negative for one polarisation and positive for another. But to count as hyperbolic it has to be larger in size than ε₂ in both, and no such range is 0.05 eV wide. Within that stretch it comes nearest at 7.58 eV, where ε is −0.04 + 2.7i along a, 0.04 + 2.7i along b and 0.04 + 2.7i along c.", "The remaining notes are on the crystal's structure and ground state.", "The crystal's relaxation began in space group C2/m with 12 atoms in the primitive cell, and ended within 0.03 Å of the higher symmetry of space group Immm."]}, "run_times": {"this_property": ["r²SCAN single point with independent-particle optics (12 atoms, 320 k-points, 160-point k-mesh for the optics, 156 bands, k·p interpolation between the k-points): 45 s on 16 vCPUs (AMD EPYC)."]}}